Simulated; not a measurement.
{"formula": "TaNbB3", "space_group": "Cmcm", "property": "orbital make-up of the electronic states", "method": {"name": "r²SCAN, with Löwdin's projections of the states", "program": "our DFT code", "known_error": "In our tests on 61 crystals, our DFT code and VASP agreed within 0.05 eV on a centre and 1 point on a share nine times in ten, but another choice of orbitals often changes a share by 10 to 60% of itself, and typically moves a centre by 0.1 eV, or by 0.3 for an early metal's d and 0.7 for a metal's p."}, "notes": ["Our DFT code projects the states on free atoms' orbitals, made orthogonal by Löwdin's method, and our own script averages over energy, so counts and shares are approximate.", "A shell's centre is the mean energy of the middle 80% of its filled states, over all its element's atoms, and its marks are the means around their 10% and 90% points. Its count includes its share of the bonds, so a formally empty shell has one too.", "Energies are from the Fermi level, and states are counted down to −17 eV. A shell may have gaps between its marks, so its centre is a mean and needn't be a level. Weight in a distant band can pull a mark far out, and the centre too.", "Densities of states are of both spins, and are converged to about 5%, except beside narrow peaks and in dips. Those at the Fermi level are averaged over about 0.1 eV, so beside a steep edge they take in its tail.", "The rest of the states lies in shells that aren't named, such as most elements' outer s, or in no orbital, as between the atoms. Most metals' empty p shells aren't projected on, so their neighbours' counts and shares take in part of that weight.", "These states are calculated without spin–orbit coupling, which would split Ta 5d."], "structure": {"cell": {"a": 3.303, "b": 19.421, "c": 3.122}, "sites": [["Ta", "4c", 0, 0.2028, 0.25], ["Nb", "4c", 0, 0.9309, 0.25], ["B", "4c", 0, 0.3335, 0.25], ["B", "4c", 0, 0.5231, 0.25], ["B", "4c", 0, 0.6159, 0.25]], "relaxed_in": "r²SCAN", "starting_structure": "a calculated one, made by putting other elements into a structure from the Materials Project or the Crystallography Open Database and relaxing it with the learned potential PET-OMat"}, "values": {"filled_shells": {"Ta 5d": {"electrons_per_atom": 4.0, "centre_eV": -3.71, "lower_mark_eV": -8.0, "upper_mark_eV": -1.0}, "Nb 4d": {"electrons_per_atom": 4.1, "centre_eV": -4.47, "lower_mark_eV": -9.9, "upper_mark_eV": -1.0}, "B 2p": {"electrons_per_atom": 2.5, "centre_eV": -5.74, "lower_mark_eV": -10.2, "upper_mark_eV": -3.0}}, "states_at_the_fermi_level_per_eV_per_atom": 0.26, "mean_states_per_eV_per_atom_in_ranges_from_the_fermi_level": {"−1.5 to 0 eV": 0.18, "−0.3 to 0 eV": 0.27, "0 to 0.3 eV": 0.26, "0 to 1.5 eV": 0.35}, "shares_at_the_fermi_level_percent": {"Nb 4d": 44, "Ta 5d": 36, "B 2p": 18, "the rest": 3}, "states_at_the_fermi_level_per_eV_per_atom_of_its_element": {"Ta 5d": 0.47, "Nb 4d": 0.57, "B 2p": 0.078}}, "ground_state": {"method": "r²SCAN", "program": "our DFT code", "energy_above_hull_meV_per_atom": 0, "magnetic_order": "none"}, "notes_on_the_results": {"notes": ["Within 1.5 eV of the Fermi level the density of states, per eV and atom and averaged over about 0.1 eV, is highest (0.48) at the upper end of that range. Within 1.5 eV of the Fermi level it is lowest (0.099) at −1.10 eV."]}, "run_times": {"this_property": ["Our DFT code, r²SCAN single point with density of states (10 atoms, 11×11×11 k-mesh, 8,400-point k-mesh for the density of states): 34 s on 16 vCPUs (AMD EPYC)."]}}